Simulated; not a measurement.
{"formula": "HfPt", "space_group": "Cmcm", "property": "relaxed structure and ground state", "method": {"name": "RPBE", "program": "dft", "in_general": "The crystal is relaxed with density functional theory in a plane-wave PAW code, using RPBE, a GGA functional, with spin. DFT starts from a learned potential's guess (PET-MAD or PET-OMat) where that lies near the starting structure, and from the starting structure too where the guess goes far. A few collinear magnetic orders are tried wherever a moment survives, and the relaxation keeps the starting symmetry unless such an order lowers it. All this is at 0 K, for perfectly ordered crystals, without zero-point energy, spin–orbit coupling, a Hubbard U or long-range dispersion forces."}, "structure": {"cell": {"a": 3.425, "b": 10.425, "c": 4.337}, "sites": [["Hf", "4c", 0, 0.1426, 0.25], ["Pt", "4c", 0, 0.4077, 0.25]], "relaxed_in": "RPBE", "starting_structure": "a calculated one from the Materials Project", "before_relaxation": {"space_group": "Cmcm", "cell": {"a": 3.37, "b": 10.32, "c": 4.263}, "sites": [["Hf", "4c", 0, 0.1423, 0.25], ["Pt", "4c", 0, 0.4069, 0.25]]}}, "values": {"volume_Å3_per_atom": 19.36, "density_g_per_cm3": 16.02, "formation_energy_eV_per_atom": -1.114, "band_gap_eV": 0.0, "magnetic_order": "none"}, "notes_on_the_results": {"notes": ["Relaxed HfPt: space group Cmcm, 4 atoms in the primitive cell, 19.36 Å³ per atom, 16.02 g/cm³", "Neighbours: Hf has 7 Pt (1 at 2.76, 4 at 2.81 and 2 at 2.99 Å) and 6 Hf (2 at 3.43 and 4 at 3.56 Å). Pt has 7 Hf (1 at 2.76, 4 at 2.81 and 2 at 2.99 Å) and 2 Pt at 2.90 Å.", "Formation energy: −1.114 eV per atom, from hcp Hf (space group P6_3/mmc) and fcc Pt (space group Fm-3m).", "Magnetism: no moments. No lower state came from starting with parallel spins.", "Band gap (RPBE): none, so it is a metal. The density of states at the Fermi level, averaged over about 0.1 eV, is 0.47 per eV per atom."]}, "run_times": {"this_calculation": ["RPBE single point, 4 runs (4 atoms): from 5 s (144 k-points, spin-polarised) to 10 s (420 k-points, light settings) on 4 vCPUs, summing to 27 s.", "RPBE relaxation (4 atoms, 540 k-points, 6 steps): 8 s on 4 vCPUs (AMD EPYC).", "RPBE relaxation (4 atoms, 3,000 k-points, 5 steps): 17 s on 16 vCPUs (Intel Xeon).", "RPBE single point with band energies (4 atoms, 576 k-points, bands at 446 k-points): 10 s on 4 vCPUs (AMD EPYC).", "Together these used 7.5 vCPU-minutes."]}}